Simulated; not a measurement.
{"formula": "SrPdGa", "space_group": "Pbcm", "property": "electric field gradients and quadrupole couplings", "method": {"name": "r²SCAN", "program": "our DFT code", "known_error": "In our tests on 74 crystals, 83 quadrupole couplings of various elements lay typically 10% from the measured ones, and within 25% four times in five, though small ones can be far off."}, "notes": ["The gradients are for atoms at rest. Vzz is the tensor's principal value of largest size. A coupling is the size of eQVzz/h, for the isotope's tabulated quadrupole moment Q (Stone, IAEA, INDC(NDS)-0833, 2021).", "The gradient at Pd is what is left of large parts that cancel. In our repeats of gradients over 0.3 × 10²¹ V/m² that passed our other checks, our DFT code's and VASP's sizes differed by over a quarter at 3 of 36 sites of Pd and 12 of 55 of Pt."], "caution": "Some of these results are doubtful; see the notes after them.", "structure": {"cell": {"a": 5.932, "b": 7.938, "c": 5.791}, "sites": [["Sr", "4d", 0.1445, 0.0944, 0.25], ["Pd", "4d", 0.3741, 0.4759, 0.25], ["Ga", "4c", 0.6021, 0.25, 0]], "relaxed_in": "r²SCAN", "starting_structure": "a calculated one, made by putting other elements into a structure from the Materials Project or the Crystallography Open Database and relaxing it with the learned potential PET-OMat"}, "values": {"sites": {"Sr": {"Vzz_1e21_V_per_m2": -5.79, "asymmetry": 0.24, "isotope": "87Sr", "quadrupole_coupling_size_MHz": 42.7, "highest_NQR_line_MHz": 7.08}, "Pd": {"Vzz_1e21_V_per_m2": 9.91, "asymmetry": 0.26, "isotope": "105Pd", "quadrupole_coupling_size_MHz": 158, "highest_NQR_line_MHz": 46.8}, "Ga": {"Vzz_1e21_V_per_m2": -6.47, "asymmetry": 0.29, "Vzz_axis": "at 27° to its shortest bond (to Pd)", "isotope": "69Ga", "quadrupole_coupling_size_MHz": 26.7, "highest_NQR_line_MHz": 13.6}}}, "ground_state": {"method": "r²SCAN", "program": "our DFT code", "energy_above_hull_meV_per_atom": 51, "magnetic_order": "none"}, "notes_on_the_results": {"notes": ["By Löwdin's projections, Ga's p orbital along the axis of Vzz holds 0.83 electrons, and the two across it 0.72 each on average. These counts move charge from anions to cations, so they compare only between sites with like neighbours, and to about 0.03 electron. In our tests an imbalance of under 0.2 electron followed the gradient poorly.", "At Sr and Pd, a coarser mesh of k-points may change the gradient by up to a quarter, or by 0.04 × 10²¹ V/m² where it is small.", "The remaining notes are on the crystal's structure and ground state.", "The crystal lies 51 meV per atom above another structure of this formula, one built by analogy with a form of LaNiGa, in space group P2_1/c."]}, "run_times": {"this_property": ["Our DFT code, r²SCAN single point with electric field gradients, 2 runs (12 atoms): 20 s (350 k-points) and 34 s (672 k-points) on 16 vCPUs (Intel Xeon).", "Our DFT code, r²SCAN single point (12 atoms, 350 k-points): 19 s on 16 vCPUs (Intel Xeon).", "Together these used 19 vCPU-minutes."]}}